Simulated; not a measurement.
{"formula": "Mg14AlCrO16", "space_group": "Pmmm", "property": "relaxed structure and formation energy", "method": {"name": "r²SCAN+U (U = 1 eV on Cr)", "program": "dft", "known_error": "On oxides and halides with a U in our tests, it missed measured formation enthalpies by 0.03 eV per atom and volumes by 1% on average. Its competing phases and elements may have used any of our builds. Put on one zero, their energies agreed within 0.13 meV per atom in nine of ten, but about one magnetic run in fifty ended in another state."}, "notes": ["A learned potential took the relaxation's first steps, and DFT finished it. No distortion of lower symmetry was looked for, except any that an order of spins or orbitals brings, so the crystal may be unstable against one.", "The hull is built from a list of measured and predicted phases of these elements, in the same method. Most of those were relaxed by a learned potential and then loosely by DFT, which in a few left the potential's cell as it was.", "The energies of the metals with a U, and of O₂, F₂ and Cl₂, each have a shift that is fitted to measured formation enthalpies.", "A label such as Mg1 counts that element's sites, in the structure's order.", "The formation energy is relative to hcp Mg, fcc Al, Cr's fitted energy and O₂'s fitted energy.", "In our tests on oxides, the gap in r²SCAN with a U missed measured ones by 0.5 eV on average, and was about as often too wide as too narrow.", "r²SCAN+U can choose the wrong magnetic order, or give one to a crystal that really has none."], "caution": "Some of these results are doubtful; see the notes after them.", "structure": {"cell": {"a": 4.182, "b": 8.496, "c": 8.505}, "sites": [["Mg", "1a", 0, 0, 0], ["Mg", "1c", 0, 0, 0.5], ["Mg", "2o", 0.5, 0.2497, 0], ["Mg", "2p", 0.5, 0.2486, 0.5], ["Mg", "2s", 0.5, 0, 0.2514], ["Mg", "2t", 0.5, 0.5, 0.2519], ["Mg", "4u", 0, 0.2498, 0.2532], ["Al", "1e", 0, 0.5, 0], ["Cr", "1g", 0, 0.5, 0.5], ["O", "1b", 0.5, 0, 0], ["O", "1d", 0.5, 0, 0.5], ["O", "1f", 0.5, 0.5, 0], ["O", "1h", 0.5, 0.5, 0.5], ["O", "2m", 0, 0.2628, 0], ["O", "2n", 0, 0.2314, 0.5], ["O", "2q", 0, 0, 0.2424], ["O", "2r", 0, 0.5, 0.2134], ["O", "4v", 0.5, 0.2512, 0.2489]], "relaxed_in": "r²SCAN+U (U = 1 eV on Cr)", "before_relaxation": {"source": "a calculated one from the Materials Project", "space_group": "Pmmm", "cell": {"a": 4.27, "b": 8.546, "c": 8.604}, "sites": [["Mg", "1a", 0, 0, 0], ["Mg", "1c", 0, 0, 0.5], ["Mg", "2o", 0.5, 0.2497, 0], ["Mg", "2p", 0.5, 0.2496, 0.5], ["Mg", "2s", 0.5, 0, 0.2514], ["Mg", "2t", 0.5, 0.5, 0.2509], ["Mg", "4u", 0, 0.2497, 0.2518], ["Al", "1e", 0, 0.5, 0], ["Cr", "1g", 0, 0.5, 0.5], ["O", "1b", 0.5, 0, 0], ["O", "1d", 0.5, 0, 0.5], ["O", "1f", 0.5, 0.5, 0], ["O", "1h", 0.5, 0.5, 0.5], ["O", "2m", 0, 0.2628, 0], ["O", "2n", 0, 0.2373, 0.5], ["O", "2q", 0, 0, 0.2437], ["O", "2r", 0, 0.5, 0.2147], ["O", "4v", 0.5, 0.2512, 0.2489]]}}, "values": {"formation_energy_eV_per_atom": -2.886, "energy_above_hull_meV_per_atom": 114, "band_gap_eV": 0.19, "density_g_per_cm3": 3.71, "volume_Å3_per_atom": 9.45, "magnetic_order": "antiferromagnetic", "kind_of_order_is_decided_in_this_method": true, "net_moment_μB_per_formula_unit": 0.0, "dimensions_of_bonding": 3, "is_polar": false, "nearest_neighbours_Å": {"Al–O": 1.82, "Mg–O": 1.97, "Cr–O": 2.09}, "neighbours": {"Mg1, Mg3, Mg4, Mg5, Mg6 and Mg7": "6 O at 2.06 to 2.23 Å [MgO₆ octahedron, angles 78 to 103°]", "Mg2": "6 O (2 at 1.97, 2 at 2.09 and 2 at 2.19 Å) [MgO₆ octahedron, uneven bonds]", "Al": "6 O (2 at 1.82, 2 at 2.02 and 2 at 2.09 Å) [AlO₆ octahedron, uneven bonds]", "Cr": "6 O (2 at 2.09, 2 at 2.28 and 2 at 2.44 Å) [CrO₆ octahedron, uneven bonds]", "O1, O2, O7 and O9": "6 Mg at 2.06 to 2.19 Å", "O3": "2 Al at 2.09 Å and 4 Mg (2 at 2.13 and 2 at 2.14 Å)", "O4": "2 Cr at 2.09 Å and 4 Mg (2 at 2.11 and 2 at 2.14 Å)", "O5": "1 Al at 2.02 Å and 5 Mg (2 at 2.09, 2 at 2.16 and 1 at 2.23 Å)", "O6": "5 Mg (1 at 1.97 and 4 at 2.10 Å) and 1 Cr at 2.28 Å", "O8": "1 Al at 1.82 Å, 4 Mg (2 at 2.12 and 2 at 2.15 Å) and 1 Cr at 2.44 Å"}, "shortest_distances_of_other_pairs_Å": {"Mg–Mg": 2.96, "Mg–Cr": 2.97, "Mg–Al": 2.98}, "lowest_mixture_of_other_formulas": [{"formula": "MgO", "space_group": "Fm-3m", "share_of_atoms": 0.833, "formation_energy_eV_per_atom": -3.047, "structure_is_from": "the Materials Project"}, {"formula": "MgAl2O4", "space_group": "Fd-3m", "share_of_atoms": 0.109, "formation_energy_eV_per_atom": -3.339, "structure_is_from": "the Materials Project"}, {"formula": "MgCr2O4", "space_group": "Fd-3m", "share_of_atoms": 0.036, "formation_energy_eV_per_atom": -2.621, "structure_is_from": "the Materials Project"}, {"formula": "Cr", "share_of_atoms": 0.021}], "energy_above_that_mixture_meV_per_atom": 114}, "notes_on_the_results": {"notes": ["Through its 6 O, each Mg shares edges with 8 to 12 Mg, 0 to 2 Al and 0 to 2 Cr, and corners with 4 to 6 Mg (Mg–O–Mg 162 to 180°), 0 to 2 Al and 0 to 2 Cr. Through its 6 O, Al shares edges with 12 Mg, and corners with 2 Mg, 2 Al (Al–O–Al 180°) and 2 Cr. Through its 6 O, Cr shares edges with 12 Mg, and corners with 2 Mg, 2 Al and 2 Cr (Cr–O–Cr 180°).", "Another structure of this formula, one from the Materials Project in space group P4/mmm, lies 16 meV per atom above the crystal.", "The lowest calculated mixture of competing phases rests on the fitted energy of Cr, with which that metal's compounds are usually off by 0.1 eV for each of its atoms, and seldom by over 0.3. Alloys and other metal-rich compounds of Cr are left out in r²SCAN+U, and one of them might lower the mixture.", "Occupations of the d shells' natural orbitals, out of 1 for each spin, with U = 1 eV on Cr: Cr, majority 0.99 × 4, 0.83 and minority 0.10, 0.07, 0.05 × 2, 0.03.", "The electrons with a U may settle in several states, and this is the lowest that a search found in this cell.", "Whether the band gap is direct is left open, since the calculated cell, of 64 atoms, is nearly 32 copies of a smaller one, whose bands it folds together."]}, "run_times": {"relaxation_and_ground_state": ["The learned potential PET-OMat, first guess at the structure, which DFT may not use (32 atoms): 9 s on 4 vCPUs (AMD EPYC).", "r²SCAN+U single point, 2 runs (32 atoms, 32 k-points, spin-polarised): 32 to 41 s each on 4 vCPUs (Intel Xeon).", "r²SCAN+U single point, 17 runs (spin-polarised): from 11 s (64 atoms, 3×3×3 k-mesh, light settings) to 57 s (32 atoms, 720 k-points) on 16 vCPUs, summing to 6.5 min.", "r²SCAN+U search for the lowest filling of the orbitals (32 atoms, 8 k-points, spin-polarised, light settings): 31 s on 4 vCPUs (Intel Xeon).", "r²SCAN+U search for the lowest filling of the orbitals (64 atoms, 9 k-points, spin-polarised, light settings): 13 s on 16 vCPUs (AMD EPYC).", "r²SCAN+U relaxation, 3 runs (spin-polarised, 6 steps): from 43 s (32 atoms, 126 k-points) to 2.1 min (64 atoms, 96 k-points) on 16 vCPUs, summing to 3.9 min.", "r²SCAN+U single point with band energies, 4 runs (64 atoms, 96 k-points, spin-polarised): from 32 s (bands at 7 k-points) to 85 s (bands at 60 k-points) on 16 vCPUs (AMD EPYC), summing to 3.2 min.", "Together these used 3.8 vCPU-hours."]}}